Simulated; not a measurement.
{"title": "Diffusion of Be through MoP, by Mo vacancies", "series": ["Be in conducting borides, oxides and phosphides, on a metal's site", "Guests in MoP, on the Mo site"], "method": "Plane-wave PAW DFT in our DFT code, in a neutral periodic cell of the ideal crystal, of fixed size, at 0 K, with no zero-point energy or spin–orbit coupling. The learned potential PET-OMat-S 1.0 proposed starting structures, and gives none of the values. r²SCAN relaxed them with quicker settings: a 2×2×2 k-mesh, a smearing of 0.2 eV, coarser grids, larger cores for a host's late metals, and plane waves that fade out around 390 eV. r²SCAN's energies are single points at those structures, on a 5×5×5 mesh (interpolated from a coarser one) with that cutoff at 450 eV and a search for lower electronic and magnetic states, and are extrapolated from a smearing of 0.1 eV to none. PBEsol, RPBE and optB86b-vdW gave single points on the coarse mesh, with spin only where r²SCAN has moments and with those structures stretched to each one's own lattice, and take r²SCAN's correction for the mesh.", "search": "The potential found 16 forms and tried 124 paths between them. r²SCAN then made 26 relaxations, screened the saddles that could matter by single points, and made 29 climbing-image elastic bands, from bent starts. No saddle's vibrations were calculated. The search allows one vacancy, within 5.8 Å of the guest, and at most one host atom on a wrong site, so it leaves out clusters of vacancies. This is diffusion through the perfect lattice, while in a real film grain boundaries are often much faster.", "definitions": "The migration barrier is the highest saddle of the lowest path found on which the guest can travel without end, over the defect's lowest form. The pair has to travel as a whole, so the vacancy must also get round the guest, or leave it and come back. A binding energy is positive where the two attract. The activation energies are the highest saddle over the lone guest on its site, with and without the cost of making the vacancy, and hold at low temperature while few guests are paired. But where a vacancy costs less than the binding energy, most guests on these sites are paired in equilibrium, so the one with equilibrium vacancies counts from the pair, and equals the migration barrier. Clusters aren't allowed for. A guest that prefers another sort of site has to pay that difference too. A removed host atom goes to a reservoir at either of two limits. Each is where the host meets that pure element (body-centred cubic Mo; black P) or, if that comes first, where the other element's vacancies cost nothing. Each method has its own limits, which are named as in r²SCAN. These are outer bounds, which ignore antisites, the host's other compounds and any that the guest would form. A relaxation volume is by how much the defect would swell the crystal at a fixed shape (which the bulk modulus also assumes), and directions are on the conventional cell's three axes.", "known_errors": "Against measurements, the main method's activation energies with equilibrium vacancies, taken at a pure element's chemical potential or midway between the two and not at these records' narrower limits, were 51% off on average (2.25 eV, and at worst 101% too high, for Mo in MoSi₂) for 10 cases in TiC, ZrC, NbC, NiAl, MoSi₂, TiSi₂, CoSi₂ and TiN, and 9 were too high. That misses our mark for the values. The other functionals erred alike. The cell's size and the search's limits explain a part. The rest, which wasn't tested, is probably that real samples are off stoichiometry, and diffuse by clusters of defects or along boundaries. So diffusion in a real film may be many decades faster. The barrier wasn't checked apart from the other terms. In tests, a final mesh 1.6 times as dense moved 9 barriers by 0.01 eV on average (0.4% of their size, and 0.03 eV at most), and 21 vacancies' formation energies by 0.03 eV on average (1.4% of their size, and 0.13 eV at most). Cells of twice the size moved 14 barriers by 0.09 eV on average (3.0% of their size, and 0.39 eV at most), and 12 vacancies' formation energies by 0.07 eV on average (2.3% of their size, and 0.29 eV at most). VASP in our DFT code's place moved 7 barriers by 0.01 eV on average (0.3% of their size, and 0.02 eV at most), and 4 vacancies' formation energies by 0.01 eV on average (0.3% of their size, and 0.02 eV at most). The search can miss a lower path or form. Of 53 routes that a test searched again, twice as hard and with other potentials, 4 ended with a saddle or a resting form over 0.1 eV lower, and 2 with one that much higher, by up to 23% of the barrier. Binding energies are less sure in proportion. The denser mesh moved 7 of them by 0.03 eV on average (9% of their size, and 0.06 eV at most), and the larger cells moved 10 by 0.04 eV (10%, and 0.14 eV at most).", "doubts": ["Some of these results are doubtful; see the notes after them."], "host": {"name": "MoP", "structure": "WC type", "space_group": "P-6m2 (187)", "r²SCAN lattice constants, Å": [3.236, 3.236, 3.181], "r²SCAN bulk modulus, GPa": 233, "supercell": "128 sites, at least 12.73 Å from their images", "formation energy, eV per atom": {"r²SCAN": -0.71, "PBEsol": -0.76, "RPBE": -0.63, "optB86b-vdW": -0.69}, "r²SCAN mean Bader charges, e": {"Mo": 0.81, "P": -0.81}, "r²SCAN chemical potentials, in eV from the pure elements'": {"Mo-rich": {"Mo": 0.0, "P": -1.41}, "P-rich": {"Mo": -1.41, "P": 0.0}}}, "values": {"migration barrier, eV": {"r²SCAN": 3.93, "PBEsol": 3.97, "RPBE": 3.71, "optB86b-vdW": 3.87}, "vacancy's formation energy, eV": {"against pure Mo": {"r²SCAN": 2.31, "PBEsol": 2.41, "RPBE": 2.08, "optB86b-vdW": 2.24}, "Mo-rich": {"r²SCAN": 2.31, "PBEsol": 2.41, "RPBE": 2.08, "optB86b-vdW": 2.24}, "P-rich": {"r²SCAN": 0.9, "PBEsol": 0.88, "RPBE": 0.82, "optB86b-vdW": 0.87}}, "activation energy with equilibrium vacancies, eV": {"Mo-rich": {"r²SCAN": 5.97, "PBEsol": 6.15, "RPBE": 5.52, "optB86b-vdW": 5.82}, "P-rich": {"r²SCAN": 4.55, "PBEsol": 4.63, "RPBE": 4.26, "optB86b-vdW": 4.45}}, "binding energy of the lowest pair, eV": {"r²SCAN": 0.27, "PBEsol": 0.23, "RPBE": 0.27, "optB86b-vdW": 0.29}, "activation energy at a fixed concentration of vacancies, eV": {"r²SCAN": 3.66, "PBEsol": 3.74, "RPBE": 3.44, "optB86b-vdW": 3.58}, "the path's highest hop that moves the guest": {"in which": "the guest moves 1.49 Å", "its top over the lowest pair, eV": {"r²SCAN": 3.05, "PBEsol": 3.01, "RPBE": 2.85, "optB86b-vdW": 2.96}}, "directions": "That barrier is for travel within the (0 0 1) plane or any equivalent. A vacancy that goes further than 5.8 Å from the guest wasn't tried, and might open more directions at that barrier.", "migration barrier in all three dimensions (an upper bound), eV": {"r²SCAN": 4.4, "PBEsol": 4.24, "RPBE": 4.01, "optB86b-vdW": 4.16}, "agreement": "r²SCAN, PBEsol, RPBE and optB86b-vdW put the migration barrier from 3.71 to 3.97 eV, a spread of 7% of r²SCAN's value."}, "rates": {"about": "Each is log₁₀ of a rate in s⁻¹, as ν exp(−E/kT) with that functional's energy. ν is 4.2 THz, the frequency in a sine-shaped well of the limiting hop's r²SCAN height, length and mass. That leaves out the entropy and the number of equivalent hops, which can add two or more decades, and an error of 0.1 eV is 0.75 decades at 400 °C.", "one pair's passages over the highest saddle": {"100 °C": {"r²SCAN": -40.4, "PBEsol": -41.0, "RPBE": -37.4, "optB86b-vdW": -39.7}, "400 °C": {"r²SCAN": -16.8, "PBEsol": -17.1, "RPBE": -15.1, "optB86b-vdW": -16.4}, "800 °C": {"r²SCAN": -5.8, "PBEsol": -6.0, "RPBE": -4.8, "optB86b-vdW": -5.6}}}, "the lowest form, in r²SCAN": {"form": "The guest lies off the sites, 1.65 Å from the nearest. Empty sites: Mo (1.6 Å from the guest), Mo (1.7 Å from the guest).", "guest's nearest atoms' distances, Å": {"P": [2.1, 2.1, 2.7, 2.7, 2.71, 2.71], "Mo": [2.45]}, "guest's Bader charge, e": 1.57, "guest's Bader volume, Å³": 2.7, "guest's moment, μB": 0.0, "relaxation volume, Å³": -1.2, "atoms around the guest (x y z from it, Å)": "P 0.00 -1.25 -1.69; P 0.00 -1.25 1.69; Mo 0.00 2.45 0.00; P 1.61 1.48 -1.58; P 1.61 1.48 1.59; P -1.62 1.48 -1.59; P -1.62 1.48 1.59; Mo 0.00 -3.16 0.00"}, "the highest saddle, in r²SCAN": {"on a hop in which": "an atom of Mo moves 3.26 Å", "that atom's nearest atoms' distances, Å": {"P": [2.25, 2.31, 2.48, 2.61, 2.84], "Mo": [2.63]}, "guest's nearest atoms' distances, Å": {"P": [2.26, 2.28, 2.28, 2.3], "Mo": [2.55, 2.55]}, "guest's Bader charge, e": 1.54, "guest's Bader volume, Å³": 2.7, "guest's moment, μB": 0.0, "relaxation volume, Å³": 4.6, "atoms around the guest (x y z from it, Å)": "P -0.89 -1.36 -1.58; P 0.75 1.47 -1.57; P -0.89 -1.35 1.61; P 0.74 1.47 1.61; Mo -2.51 -0.40 0.02; Mo -0.90 2.39 0.02; P 2.23 -1.17 1.77; P 2.27 -1.27 -1.69; Mo 0.68 -0.38 -3.17; P -2.52 1.46 -1.58; Mo 0.65 -0.36 3.23; P -2.52 1.46 1.62; Mo -0.91 -3.23 0.02; Mo 2.36 2.44 0.02"}, "path": {"about": "Energies here are r²SCAN's with the quicker settings, over form A, which is the lowest with the final ones. These hops can be repeated without end, and each round advances the guest by 2.8 Å along [2 1 0] on average.", "forms": {"A": {"energy, eV": 0.0, "form": "The guest lies off the sites, 1.65 Å from the nearest. Empty sites: Mo (1.6 Å from the guest), Mo (1.7 Å from the guest)."}, "B": {"energy, eV": 0.11, "form": "The guest lies off the sites, 0.8 Å from the nearest. Empty sites: Mo (0.8 Å from the guest), Mo (3.9 Å from the guest)."}, "C": {"energy, eV": 0.07, "form": "The guest lies off the sites, 0.83 Å from the nearest. Empty sites: Mo (0.8 Å from the guest), Mo (3.3 Å from the guest)."}, "D": {"energy, eV": 2.81, "form": "The guest lies off the sites, 0.87 Å from the nearest. Empty or shared sites: Mo (0.9 Å from the guest), Mo (3.4 Å from the guest), Mo (4.0 Å from the guest). An atom of Mo (2.5 Å from the guest) lies off the sites, 2.26 Å from an atom of P."}}, "hops": [{"from": "A", "to": "B", "in which": "the guest moves 2.3 Å", "top, eV": 0.28}, {"from": "B", "to": "B", "in which": "an atom of Mo moves 3.26 Å", "top, eV": 3.87}, {"from": "B", "to": "C", "in which": "the guest moves 1.45 Å", "top, eV": 0.23}, {"from": "C", "to": "D", "in which": "an atom of Mo moves 1.87 Å", "top, eV": 3.46}, {"from": "D", "to": "D", "in which": "the guest moves 1.49 Å", "top, eV": 3.01}, {"from": "D", "to": "C", "in which": "an atom of Mo moves 1.87 Å", "top, eV": 3.46}, {"from": "C", "to": "B", "in which": "the guest moves 1.45 Å", "top, eV": 0.23}, {"from": "B", "to": "A", "in which": "the guest moves 2.3 Å", "top, eV": 0.28}]}, "notes_on_the_results": {"doubts": ["The final run for the highest saddle fell 0.07 eV into another electronic or magnetic state, and the atoms weren't relaxed again.", "The final run for another saddle fell 0.07 eV into another electronic or magnetic state, and the atoms weren't relaxed again.", "A host atom's hop limits the path, and atoms can take wrong sites well under its top. Cycles with two host atoms on wrong sites weren't tried, so the barrier is an upper bound."]}, "run_times": ["r²SCAN relaxation of the perfect supercell, in our DFT code (128 atoms): 72 s on 16 vCPUs (AMD EPYC).", "r²SCAN single points at the full cutoff, on the fine mesh with a search for lower electronic states, and on the coarse mesh, in our DFT code (128 atoms): 1,116 s on 16 vCPUs (Intel Xeon).", "single points in PBEsol, RPBE, optB86b-vdW, in our DFT code, 2 runs (127 to 128 atoms): 131 to 164 s each on 8 vCPUs (AMD EPYC).", "relaxations of a reference crystal or molecule in each functional, in our DFT code, 8 runs (1 to 8 atoms): 5 to 62 s each on 8 vCPUs (AMD EPYC, Intel Xeon).", "a search for forms and paths with the learned potential PET-OMat-S 1.0, which only proposes structures (127 atoms): 1,524 s on 8 vCPUs (AMD EPYC).", "a stretch of the search for the lowest path, which is many r²SCAN relaxations and elastic bands, in our DFT code (127 atoms): 944 s on one H100.", "r²SCAN single points at the full cutoff, on the fine mesh with a search for lower electronic states, and on the coarse mesh, in our DFT code, 8 runs (127 to 128 atoms): 33 to 77 s each on one H100.", "single points in PBEsol, RPBE, optB86b-vdW, in our DFT code, 2 runs (127 to 128 atoms): 13 to 125 s each on one H100.", "a search for single sites' forms with the learned potential PET-OMat-S 1.0, which only proposes structures, 2 runs (127 to 128 atoms): 106 to 412 s each on 4 vCPUs (AMD EPYC).", "r²SCAN relaxations of one site, in our DFT code, 2 runs (127 to 128 atoms): 73 to 406 s each on 8 vCPUs (AMD EPYC, AMD EPYC 9755).", "r²SCAN single points at the full cutoff, on the fine mesh with a search for lower electronic states, and on the coarse mesh, in our DFT code (127 atoms): 407 s on 32 vCPUs (AMD EPYC)."]}